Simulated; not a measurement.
{"material": "amorphous SiO₂/largely crystalline HfO₂ with an oxide layer of 50% Rb and 50% Tb", "family": "dipole layers between amorphous silica and largely crystalline hafnia", "design": {"dopant": "Rb", "codopant": "Tb", "share": 50}, "added_cations_1e14_per_cm2": {"Rb": 3.63, "Tb": 3.63}, "method": "Learned potentials made this structure. NEP89 quenched the two films, and PET-MAD relaxed them, and then, with every mass set to 25 u, melted the middle of the stack at 5000 K, held it at 3200 K for 4.5 ps, cooled it to 1400 K in 9 ps and then to 100 K, and relaxed it. r²SCAN in our DFT code at 500 eV (PAW, Γ point, dipole correction) then relaxed it for up to 12 steps, towards 0.12 eV/Å. Atoms tagged 0 stayed where the potentials put them, and those tagged 2 moved as one body. The undoped stacks' and crystalline oxides' values were calculated beforehand in our DFT code, with the same PAW files. A threshold shift is the vacuum step of a blank, which is the same stack with a layer of HfO₂, less this stack's. The learned potential is poor for open 4f shells, so it melted Y in place of Tb, and only the DFT relaxation tells the two apart. There Tb is trivalent, with its 4f electrons held in the core, so their levels are left out of the gap.", "check_against_measurements": "This method missed its check: for six elements, differences between mean shifts were 0.32 V off, where 0.25 was allowed and predicting no change gives 0.44. That supports a large change's direction, and not its size. The other quantities are unchecked. No measured shift was compared for Rb. No measured shift was compared for Tb.", "limits": "There is no silicon channel, gate metal or fixed charge, and the layer was put at the interface by hand. The potentials have no explicit long-range electrostatics. PET-MAD's energies favour large dipoles more than r²SCAN's do, so it probably exaggerates differences between layers. The slab's free faces can set its gap. The melt's height is fixed by an assumed volume for each oxide, which the added thickness mostly repeats.", "note": "This is one small glass. Its step scatters from glass to glass by 0.6 to 1.2 V, depending on the layer, so only the mean of many is a prediction. A state's shares are as our DFT code divides it among the atoms, and another division would give other shares.", "caution": "Some of these results are doubtful; see the notes after them.", "zero_of_the_shifts": "The blank only adds HfO₂ to HfO₂, which should shift nothing, yet its vacuum step lies 0.26 ± 0.05 V from that of the stack with no layer, for an unknown cause. So the zero of these shifts is unsure by about that much, and those from the blank were mostly more negative than the measured ones.", "threshold_shift_of_all_cells_V": {"mean": -1.155, "standard_error": 0.095, "cells": 125, "mean_from_the_stack_with_no_layer": -0.887}, "r2SCAN": {"vacuum_step_hafnia_less_silica_eV": 0.248, "slab_gap_eV": 3.203, "highest_filled_state_shares": {"O": 0.95, "Si": 0.01, "Hf": 0.03, "Rb": 0.01, "Tb": 0.0}, "lowest_empty_state_shares": {"O": 0.6, "Si": 0.38, "Hf": 0.0, "Rb": 0.02, "Tb": 0.0}, "threshold_shift_V": -1.514, "largest_force_left_eV_per_angstrom": 0.635, "dopants": {"Rb": {"effective_coordination_number": 6.21, "oxygen_bond_angstrom": 2.983, "share_of_its_oxygens_on_Si": 0.73, "share_of_its_oxygens_on_Hf": 0.38}, "Tb": {"effective_coordination_number": 5.31, "oxygen_bond_angstrom": 2.267, "share_of_its_oxygens_on_Si": 0.61, "share_of_its_oxygens_on_Hf": 0.39}}, "Si_O_Si_bridges": 39, "oxygens_on_one_Si": 17, "O_O_bonds": 0}, "structure_from_the_learned_potentials": {"cell_angstrom": [10.5, 10.5, 29.0], "elements": "O O Si O O O O O O Si Si O Si Si Si O O O Si O O O Si O O O Si Si O O Si O O O Si O Si O O Si O O O O O Si O Si O Si Si O O Si Si Si O O O O O Si O O O O Si Si O O O O Hf O O Hf Hf O O Hf O O O Hf O O O O O O O O O Hf O O O Hf Hf O O Hf O Hf O O Hf O Hf O Hf O O O Hf O Hf Hf O O O O O Hf Hf O Hf Hf Hf Hf O O O O O O Hf O O O O Hf O O O Rb O Rb Tb O Rb O O Tb O O Tb O Rb Tb", "tags": "0111101110000010111110111110000101101110001000100110001101101110110101012112212111112221121122221122211112222121211112222211211211111122112222221111111111111111", "positions_angstrom": [[4.499, 5.243, 7.963], [1.553, 5.183, 11.666], [7.798, 8.44, 15.302], [8.021, 9.028, 13.767], [2.354, 0.926, 11.713], [5.368, 9.921, 7.792], [2.516, 7.539, 17.045], [1.824, 2.147, 9.606], [3.359, 10.081, 9.506], [0.792, 3.009, 8.613], [7.914, 2.068, 6.339], [8.447, 5.785, 8.472], [2.76, 0.124, 5.598], [0.438, 2.083, 5.828], [8.887, 6.447, 9.922], [2.792, 8.955, 5.185], [3.02, 6.378, 9.848], [9.938, 9.24, 12.059], [2.392, 6.468, 11.341], [10.14, 7.535, 9.883], [3.804, 9.157, 13.841], [0.823, 3.657, 5.444], [6.329, 7.012, 11.204], [6.254, 0.975, 9.781], [9.427, 0.794, 13.831], [7.737, 2.872, 10.88], [2.526, 3.965, 14.944], [3.788, 9.513, 7.986], [1.086, 4.467, 7.894], [6.609, 2.054, 5.334], [2.963, 7.455, 6.016], [5.59, 6.543, 9.844], [4.731, 3.863, 5.708], [3.556, 3.529, 13.726], [4.376, 5.49, 9.58], [4.02, 1.155, 5.18], [3.562, 6.317, 16.693], [0.828, 9.987, 9.986], [5.557, 8.356, 11.823], [8.201, 5.135, 7.015], [9.337, 1.757, 5.586], [6.716, 5.608, 6.446], [10.112, 3.029, 12.058], [8.079, 3.522, 7.043], [2.84, 0.066, 7.218], [6.01, 0.874, 8.208], [7.778, 7.448, 10.572], [5.057, 2.26, 5.866], [9.622, 5.495, 6.245], [9.22, 3.552, 10.84], [6.889, 1.485, 11.219], [3.342, 8.028, 7.493], [1.396, 0.926, 5.138], [5.08, 5.308, 6.433], [4.285, 8.166, 12.788], [0.373, 8.669, 10.874], [7.493, 1.018, 7.529], [0.49, 4.887, 18.15], [2.133, 2.036, 19.818], [1.676, 6.366, 6.033], [4.414, 4.271, 10.641], [8.819, 10.133, 12.899], [9.91, 3.144, 9.419], [4.261, 6.503, 5.635], [6.4, 5.921, 12.331], [1.631, 7.913, 11.507], [0.707, 5.04, 6.382], [2.148, 0.511, 10.197], [0.707, 1.94, 7.41], [1.067, 3.766, 14.189], [5.08, 1.998, 7.479], [5.809, 1.87, 12.294], [9.139, 4.583, 22.323], [5.43, 7.272, 19.606], [8.99, 3.951, 16.265], [3.887, 1.996, 23.428], [7.387, 1.997, 23.43], [3.973, 2.414, 18.224], [5.636, 5.945, 23.803], [9.185, 3.624, 18.356], [2.09, 10.054, 20.233], [7.489, 10.315, 18.138], [7.355, 5.025, 18.078], [9.153, 9.148, 18.18], [0.383, 8.72, 22.047], [9.14, 3.141, 23.852], [3.887, 8.719, 22.044], [3.752, 9.94, 18.183], [7.772, 6.796, 15.291], [3.891, 5.997, 21.845], [5.675, 2.076, 19.942], [0.512, 10.205, 18.076], [7.381, 8.718, 22.045], [9.132, 9.832, 22.33], [7.385, 5.999, 21.845], [9.133, 0.697, 23.802], [7.418, 3.898, 14.097], [0.552, 6.086, 19.719], [5.635, 9.835, 22.333], [7.392, 3.469, 22.036], [2.136, 3.138, 23.846], [7.24, 4.929, 15.836], [5.576, 4.762, 20.084], [7.397, 1.011, 19.728], [9.139, 5.117, 20.062], [0.388, 6.0, 21.843], [5.64, 4.585, 22.321], [5.636, 0.7, 23.809], [0.384, 7.242, 23.433], [0.095, 7.734, 18.719], [3.886, 7.243, 23.433], [5.649, 10.096, 20.175], [9.131, 8.387, 23.857], [6.49, 9.102, 15.917], [2.106, 3.399, 18.247], [2.323, 7.328, 19.852], [7.208, 6.192, 19.692], [0.386, 1.996, 23.427], [2.135, 5.943, 23.799], [3.89, 3.467, 22.035], [2.135, 0.696, 23.8], [0.383, 0.748, 21.844], [9.203, 10.102, 20.147], [5.708, 3.472, 18.34], [7.382, 7.243, 23.434], [3.482, 5.184, 17.971], [3.874, 6.076, 19.802], [2.135, 9.83, 22.328], [0.363, 1.034, 19.703], [2.003, 8.867, 18.543], [9.155, 8.825, 16.182], [7.439, 2.476, 18.173], [9.164, 2.214, 19.962], [7.824, 7.729, 18.686], [3.893, 0.748, 21.846], [2.135, 8.386, 23.856], [3.969, 0.892, 19.689], [5.054, 6.853, 16.733], [7.383, 0.749, 21.846], [0.388, 3.468, 22.033], [5.632, 8.39, 23.862], [2.139, 4.582, 22.321], [9.136, 5.945, 23.801], [5.638, 3.143, 23.848], [2.165, 4.751, 20.187], [1.422, 10.212, 14.888], [3.6, 6.744, 12.464], [5.237, 0.967, 15.037], [1.936, 3.131, 12.097], [0.302, 2.38, 18.069], [8.623, 9.715, 9.038], [9.11, 5.175, 10.877], [5.659, 3.864, 16.365], [5.525, 4.002, 12.646], [2.404, 3.079, 16.269], [7.909, 0.294, 11.683], [9.418, 2.952, 14.232], [2.918, 5.516, 15.398], [0.18, 6.459, 15.592], [5.762, 8.794, 17.951]]}, "structure_after_r2SCAN": {"cell_angstrom": [10.5, 10.5, 29.0], "elements": "O O Si O O O O O O Si Si O Si Si Si O O O Si O O O Si O O O Si Si O O Si O O O Si O Si O O Si O O O O O Si O Si O Si Si O O Si Si Si O O O O O Si O O O O Si Si O O O O Hf O O Hf Hf O O Hf O O O Hf O O O O O O O O O Hf O O O Hf Hf O O Hf O Hf O O Hf O Hf O Hf O O O Hf O Hf Hf O O O O O Hf Hf O Hf Hf Hf Hf O O O O O O Hf O O O O Hf O O O Rb O Rb Tb O Rb O O Tb O O Tb O Rb Tb", "tags": "0111101110000010111110111110000101101110001000100110001101101110110101012112212111112221121122221122211112222121211112222211211211111122112222221111111111111111", "positions_angstrom": [[4.499, 5.243, 7.963], [1.556, 5.203, 11.693], [8.128, 7.999, 15.028], [8.154, 8.699, 13.523], [2.31, 0.833, 11.652], [5.368, 9.921, 7.792], [3.594, 6.907, 17.117], [1.845, 2.141, 9.568], [3.377, 10.066, 9.492], [0.792, 3.009, 8.613], [7.914, 2.068, 6.339], [8.447, 5.785, 8.472], [2.76, 0.124, 5.598], [0.438, 2.083, 5.828], [8.936, 6.369, 9.935], [2.792, 8.955, 5.185], [3.086, 6.261, 9.843], [10.108, 9.107, 11.947], [2.446, 6.438, 11.317], [10.2, 7.433, 9.793], [3.915, 9.04, 13.89], [0.823, 3.657, 5.444], [6.4, 6.908, 11.233], [6.279, 0.917, 9.765], [9.437, 0.545, 13.71], [7.812, 2.728, 10.916], [2.816, 3.472, 14.76], [3.788, 9.513, 7.986], [1.086, 4.467, 7.894], [6.609, 2.054, 5.334], [2.963, 7.455, 6.016], [5.669, 6.405, 9.873], [4.731, 3.863, 5.708], [3.809, 3.22, 13.489], [4.434, 5.384, 9.594], [4.02, 1.155, 5.18], [4.235, 5.568, 16.427], [0.83, 9.936, 9.802], [5.624, 8.262, 11.817], [8.201, 5.135, 7.015], [9.337, 1.757, 5.586], [6.716, 5.608, 6.446], [10.301, 2.922, 11.894], [8.079, 3.522, 7.043], [2.84, 0.066, 7.218], [6.01, 0.874, 8.208], [7.843, 7.369, 10.598], [5.057, 2.26, 5.866], [9.622, 5.495, 6.245], [9.277, 3.454, 10.805], [7.021, 1.275, 11.187], [3.342, 8.028, 7.493], [1.396, 0.926, 5.138], [5.08, 5.308, 6.433], [4.38, 8.071, 12.81], [0.467, 8.601, 10.711], [7.493, 1.018, 7.529], [1.024, 4.317, 17.815], [2.562, 1.46, 19.545], [1.676, 6.366, 6.033], [4.429, 4.114, 10.596], [8.911, 9.887, 12.741], [9.869, 3.112, 9.327], [4.261, 6.503, 5.635], [6.441, 5.81, 12.348], [1.783, 7.925, 11.3], [0.707, 5.04, 6.382], [2.122, 0.462, 10.134], [0.707, 1.94, 7.41], [1.349, 3.367, 14.043], [5.08, 1.998, 7.479], [5.972, 1.568, 12.309], [9.602, 3.972, 22.001], [5.868, 6.678, 19.183], [9.335, 3.591, 16.048], [4.35, 1.385, 23.106], [7.85, 1.386, 23.108], [4.402, 1.81, 17.936], [6.099, 5.334, 23.482], [9.632, 3.083, 18.019], [2.556, 9.459, 19.922], [7.964, 9.771, 17.86], [7.66, 4.509, 17.796], [9.628, 8.578, 17.857], [0.846, 8.108, 21.725], [9.603, 2.53, 23.53], [4.35, 8.107, 21.722], [4.193, 9.456, 17.897], [8.265, 6.38, 14.979], [4.354, 5.386, 21.523], [6.132, 1.507, 19.642], [1.006, 9.616, 17.772], [7.844, 8.106, 21.724], [9.594, 9.22, 22.008], [7.848, 5.388, 21.523], [9.595, 0.086, 23.481], [7.692, 3.679, 13.837], [0.998, 5.517, 19.372], [6.098, 9.224, 22.011], [7.854, 2.857, 21.715], [2.599, 2.527, 23.524], [7.464, 4.61, 15.628], [6.005, 4.214, 19.836], [7.88, 0.484, 19.432], [9.594, 4.551, 19.686], [0.85, 5.388, 21.522], [6.102, 3.974, 22.0], [6.099, 0.089, 23.487], [0.847, 6.631, 23.111], [0.643, 7.111, 18.203], [4.348, 6.632, 23.111], [6.107, 9.511, 19.851], [9.594, 7.776, 23.536], [6.786, 8.527, 15.703], [2.553, 2.795, 17.987], [2.707, 6.767, 19.665], [7.639, 5.633, 19.405], [0.848, 1.384, 23.105], [2.598, 5.332, 23.478], [4.352, 2.856, 21.713], [2.598, 0.085, 23.478], [0.846, 0.137, 21.522], [9.694, 9.498, 19.82], [6.116, 2.92, 18.049], [7.845, 6.631, 23.112], [4.221, 4.456, 17.703], [4.29, 5.545, 19.486], [2.598, 9.219, 22.006], [0.799, 0.446, 19.396], [2.512, 8.29, 18.288], [9.501, 8.461, 15.849], [7.915, 1.955, 17.92], [9.642, 1.636, 19.686], [8.339, 7.158, 18.422], [4.356, 0.137, 21.524], [2.598, 7.775, 23.534], [4.416, 0.346, 19.401], [5.748, 5.821, 15.963], [7.846, 0.137, 21.525], [0.85, 2.857, 21.711], [6.095, 7.778, 23.54], [2.602, 3.971, 22.0], [9.598, 5.334, 23.48], [6.101, 2.532, 23.526], [2.633, 4.174, 19.824], [1.611, 10.37, 14.793], [3.621, 6.702, 12.462], [5.581, 0.567, 14.985], [2.173, 3.099, 11.89], [0.733, 1.809, 17.754], [8.544, 9.372, 8.672], [9.124, 5.074, 10.858], [6.148, 3.13, 16.074], [5.787, 3.753, 12.576], [2.828, 2.45, 15.98], [8.043, 0.05, 11.483], [9.63, 2.676, 14.041], [3.179, 4.987, 15.315], [0.558, 6.048, 15.318], [6.193, 8.348, 17.769]]}, "notes_on_the_results": {"known_limit": "Where our DFT code holds a lanthanide's 4f shell in the core, it uses pslibrary's PAW files with an added f projector. That projector was set by agreement with VASP, so a repeat in VASP isn't wholly independent. "}, "run_times": ["melt and quench of 2 cells with the learned potential PET-MAD, 64 runs (160 atoms): 2,003 to 4,885 s each on 4 vCPUs (AMD EPYC, Intel Xeon).", "r²SCAN relaxation in our DFT code, 125 runs (160 atoms): 117 to 984 s each on 16 vCPUs (AMD EPYC, Intel Xeon).", "HSE06 single point in our DFT code, 4 runs (160 atoms): 508 to 634 s each on 16 vCPUs (AMD EPYC)."]}